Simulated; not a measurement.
{"formula": "La3AgSiS7", "space_group": "P6_3", "property": "phonon spectrum", "method": {"name": "harmonic phonons by finite displacements in r²SCAN", "program": "The DFT code for the forces and phonopy 4.13 for the interpolation, with our own scripts for the force constants and sums", "known_error": "In our tests of r²SCAN on insulators without moments, the highest optical frequency at Γ, without any longitudinal shift, was typically 1.3% from the measured one (91 crystals) and the entropy at 298 K 1.2% (62), with nine in ten within about 6 and 4%, but one soft polar mode was 30% too low."}, "notes": ["The force constants are from frozen waves at 4 distinct wavevectors, on a superlattice that is at least 11 Å across.", "The LO–TO splitting is from Born charges and ε∞ found by perturbation theory with r²SCAN.", "The optical frequencies at Γ are without the shift of the longitudinal modes.", "The sums over the modes are given whether or not the crystal survives to each temperature, and leave out anharmonicity and thermal expansion.", "An instability between the calculated wavevectors could be missed, as could a weak one to a uniform strain.", "The Debye temperature is that of a Debye spectrum with the same mean frequency, and can lie far from the usual one, which rests on the sound waves.", "The dispersion's lines are in the reciprocal axes of the conventional cell, and run from Γ up to the wave that doubles the primitive cell. A point with * is interpolated, which is least sure for the lowest branches, and can make a real mode imaginary. At ζ = 0 the longitudinal modes have their shift for that direction.", "The remaining notes are on the crystal's structure and ground state.", "r²SCAN puts Cu's and Ag's filled d levels too high, so such a compound's gap is typically 0.6 to 1.1 eV too narrow, and can close."], "structure": {"cell": {"a": 10.497, "c": 5.817}, "sites": [["Ag", "2a", 0, 0, 0], ["La", "6c", 0.121, 0.3596, 0.0363], ["Si", "2b", "1/3", "2/3", 0.6251], ["S", "2b", "1/3", "2/3", 0.2638], ["S", "6c", 0.0868, 0.2637, 0.5243], ["S", "6c", 0.1194, 0.5935, 0.7659]], "relaxed_in": "r²SCAN", "starting_structure": "a measured one from the Crystallography Open Database"}, "values": {"has_imaginary_modes": false, "highest_frequency_cm-1": 561, "optical_frequencies_at_gamma_cm-1": [35, 55, 74, 74, 78, 78, 87, 87, 89, 89, 89, 93, 93, 93, 108, 108, 114, 114, 120, 125, 128, 135, 135, 139, 139, 151, 155, 164, 165, 165, 166, 166, 184, 184, 189, 192, 201, 201, 205, 205, 216, 216, 217, 217, 224, 224, 229, 229, 236, 263, 263, 272, 274, 275, 275, 290, 292, 299, 299, 302, 302, 391, 392, 489, 489, 506, 506, 542, 546], "highest_longitudinal_frequency_at_gamma_cm-1": 561, "frequencies_at_zone_boundary_cm-1": {"M": [30, 41, 48, 51, 53, 71, 72, 76, 80, 80, 81, 83, 85, 91, 94, 94, 95, 101, 107, 107, 116, 121, 124, 126, 133, 137, 143, 147, 151, 159, 162, 166, 169, 170, 171, 180, 182, 190, 196, 198, 204, 206, 208, 214, 215, 218, 220, 222, 230, 234, 237, 249, 257, 262, 273, 280, 281, 284, 291, 292, 297, 301, 302, 303, 392, 392, 489, 500, 507, 510, 543, 545], "A": [60, 60, 66, 66, 78, 78, 79, 79, 82, 82, 89, 89, 94, 94, 100, 100, 103, 103, 111, 111, 112, 112, 125, 125, 131, 131, 136, 136, 165, 165, 166, 166, 170, 170, 171, 171, 185, 185, 191, 191, 217, 217, 219, 219, 222, 222, 233, 233, 238, 238, 239, 239, 272, 272, 274, 274, 275, 275, 284, 284, 295, 295, 300, 300, 395, 395, 498, 498, 499, 499, 560, 560], "L": [65, 65, 68, 68, 76, 76, 80, 80, 82, 82, 85, 85, 89, 89, 100, 100, 107, 107, 110, 110, 115, 115, 128, 128, 130, 130, 135, 135, 162, 162, 165, 165, 168, 168, 176, 176, 189, 189, 193, 193, 209, 209, 218, 218, 222, 222, 232, 232, 241, 241, 244, 244, 266, 266, 271, 271, 276, 276, 288, 288, 296, 296, 300, 300, 395, 395, 499, 499, 500, 500, 558, 558]}, "dispersion_cm-1": {"(ζ, 0, 0)": {"ζ = 0": [0, 0, 0, 35, 55, 74, 75, 78, 78, 87, 87, 89, 89, 89, 93, 93, 93, 108, 108, 114, 115, 120, 125, 128, 135, 139, 139, 151, 153, 155, 164, 165, 166, 166, 166, 184, 188, 189, 192, 201, 205, 205, 215, 216, 216, 217, 217, 224, 224, 229, 236, 254, 263, 263, 272, 273, 275, 287, 290, 292, 299, 299, 302, 304, 391, 392, 489, 506, 506, 507, 542, 546], "ζ = 1/4*": [23, 25, 36, 44, 54, 68, 73, 77, 78, 82, 83, 85, 89, 91, 93, 95, 97, 105, 106, 112, 116, 121, 123, 128, 134, 138, 141, 147, 154, 159, 161, 165, 167, 168, 170, 182, 185, 190, 193, 200, 205, 207, 209, 214, 216, 218, 219, 223, 228, 229, 236, 251, 259, 263, 273, 277, 278, 286, 289, 293, 298, 300, 302, 303, 391, 392, 489, 502, 506, 509, 542, 546], "ζ = 1/2": [30, 41, 48, 51, 53, 71, 72, 76, 80, 80, 81, 83, 85, 91, 94, 94, 95, 101, 107, 107, 116, 121, 124, 126, 133, 137, 143, 147, 151, 159, 162, 166, 169, 170, 171, 180, 182, 190, 196, 198, 204, 206, 208, 214, 215, 218, 220, 222, 230, 234, 237, 249, 257, 262, 273, 280, 281, 284, 291, 292, 297, 301, 302, 303, 392, 392, 489, 500, 507, 510, 543, 545]}, "(ζ, ζ, 0)": {"ζ = 0": [0, 0, 0, 35, 55, 74, 75, 78, 78, 87, 87, 89, 89, 89, 93, 93, 93, 108, 108, 114, 115, 120, 125, 128, 135, 139, 139, 151, 153, 155, 164, 165, 166, 166, 166, 184, 188, 189, 192, 201, 205, 205, 215, 216, 216, 217, 217, 224, 224, 229, 236, 254, 263, 263, 272, 273, 275, 287, 290, 292, 299, 299, 302, 304, 391, 392, 489, 506, 506, 507, 542, 546], "ζ = 1/3*": [31, 49, 54, 54, 58, 58, 58, 79, 79, 84, 84, 89, 89, 89, 94, 94, 95, 99, 104, 104, 114, 121, 125, 125, 132, 140, 140, 150, 150, 159, 161, 167, 167, 170, 172, 181, 181, 191, 198, 198, 201, 206, 206, 216, 216, 218, 222, 225, 225, 235, 241, 241, 255, 268, 268, 282, 282, 283, 293, 293, 294, 302, 302, 302, 392, 392, 489, 503, 503, 511, 544, 544], "ζ = 1/2": [30, 41, 48, 51, 53, 71, 72, 76, 80, 80, 81, 83, 85, 91, 94, 94, 95, 101, 107, 107, 116, 121, 124, 126, 133, 137, 143, 147, 151, 159, 162, 166, 169, 170, 171, 180, 182, 190, 196, 198, 204, 206, 208, 214, 215, 218, 220, 222, 230, 234, 237, 249, 257, 262, 273, 280, 281, 284, 291, 292, 297, 301, 302, 303, 392, 392, 489, 500, 507, 510, 543, 545]}, "(0, 0, ζ)": {"ζ = 0": [0, 0, 0, 36, 56, 74, 74, 78, 78, 87, 87, 89, 89, 89, 93, 93, 93, 108, 108, 114, 114, 120, 125, 130, 135, 135, 139, 139, 151, 155, 165, 165, 166, 166, 177, 184, 184, 192, 201, 201, 205, 205, 216, 216, 217, 217, 224, 224, 229, 229, 236, 242, 263, 263, 272, 275, 275, 278, 290, 299, 299, 302, 302, 303, 391, 392, 489, 489, 506, 506, 546, 561], "ζ = 1/4*": [35, 38, 56, 65, 72, 73, 75, 75, 79, 82, 84, 91, 91, 93, 94, 95, 97, 111, 112, 113, 116, 117, 128, 131, 132, 134, 135, 137, 157, 158, 162, 165, 165, 167, 172, 177, 184, 189, 190, 203, 208, 215, 215, 216, 218, 218, 231, 235, 235, 235, 235, 238, 266, 267, 273, 275, 276, 277, 285, 295, 297, 300, 300, 301, 393, 394, 492, 492, 504, 504, 552, 561], "ζ = 1/2": [60, 60, 66, 66, 78, 78, 79, 79, 82, 82, 89, 89, 94, 94, 100, 100, 103, 103, 111, 111, 112, 112, 125, 125, 131, 131, 136, 136, 165, 165, 166, 166, 170, 170, 171, 171, 185, 185, 191, 191, 217, 217, 219, 219, 222, 222, 233, 233, 238, 238, 239, 239, 272, 272, 274, 274, 275, 275, 284, 284, 295, 295, 300, 300, 395, 395, 498, 498, 499, 499, 560, 560]}}, "density_of_states": {"bin_width_cm-1": 40, "percent_of_modes": [1, 11, 18, 11, 15, 15, 9, 9, 0, 3, 0, 0, 6, 3, 0]}, "mean_frequency_cm-1": 205, "mean_frequency_by_element_cm-1": {"Ag": 108, "La": 106, "Si": 391, "S": 235}, "debye_temperature_of_the_mean_frequency_K": 393, "widest_gap_cm-1": 94, "branch_groups": [{"branches": 64, "range_cm-1": [0, 304], "kinetic_energy_percent": {"S": 59, "La": 28}}, {"branches": 2, "range_cm-1": [391, 395], "kinetic_energy_percent": {"S": 99}}, {"branches": 4, "range_cm-1": [489, 511], "kinetic_energy_percent": {"Si": 63, "S": 37}}, {"branches": 2, "range_cm-1": [542, 561], "kinetic_energy_percent": {"Si": 64, "S": 36}}], "zero_point_energy_meV_per_atom": 38.1, "vibrational_free_energy_meV_per_atom": {"50 K": 38, "100 K": 34, "200 K": 17, "298 K": -11, "600 K": -136, "1000 K": -361}, "vibrational_entropy_J_per_K_mol_atoms": {"50 K": 3.3, "100 K": 10.3, "200 K": 22.4, "298 K": 31.0, "600 K": 47.5, "1000 K": 60.0}, "isochoric_heat_capacity_J_per_K_mol_atoms": {"50 K": 6.5, "100 K": 14.0, "200 K": 20.4, "298 K": 22.6, "600 K": 24.3, "1000 K": 24.7}, "isochoric_specific_heat_at_298_K_J_per_g_K": 0.348, "mean_on_site_force_constant_N_per_m": {"Ag": 101, "La": 107, "Si": 301, "S": 122}, "rms_displacement_along_one_axis_at_298_K_Å": {"Ag": 0.111, "La": 0.087, "Si": 0.084, "S": 0.093}, "rms_displacement_along_one_axis_at_0_K_Å": {"Ag": 0.043, "La": 0.037, "Si": 0.048, "S": 0.052}, "rms_displacement_by_axis_at_298_K_Å": {"Ag": {"c": 0.132, "perpendicular to c": 0.099}, "La": {"c": 0.087, "perpendicular to c": 0.087}, "Si": {"c": 0.076, "perpendicular to c": 0.087}, "S": {"c": 0.092, "perpendicular to c": 0.093}}}, "ground_state": {"method": "r²SCAN", "program": "dft", "energy_above_hull_meV_per_atom": 0, "magnetic_order": "none"}, "notes_on_the_results": {"notes": ["The zone's boundary is listed only where a wave doubles the cell. The softest mode there has 91% of its kinetic energy on Ag, and moves the atoms mostly along c. Ag moves furthest."]}, "run_times": {"this_property": ["r²SCAN single point (24 atoms, 72 k-points): 59 s on 4 vCPUs (AMD EPYC).", "r²SCAN single point, 108 runs: from 31 s (24 atoms, 72 k-points) to 2.4 min (48 atoms, 36 k-points) on 16 vCPUs, summing to 2.2 h.", "r²SCAN DFPT permittivity and Born charges with their ground state (24 atoms, 45 k-points, further k-points of its own for the field's response): 58 s on 16 vCPUs (AMD EPYC).", "phonopy, phonon spectrum and thermal properties from given force constants (24 atoms): 6 s on 4 vCPUs (AMD EPYC).", "phonopy, phonon density of states from given force constants (24 atoms): 3 s on 4 vCPUs (AMD EPYC).", "phonopy, phonon dispersion from given force constants (24 atoms): 2 s on 4 vCPUs (AMD EPYC).", "Together these used 35 vCPU-hours."]}}